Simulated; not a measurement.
{"material": "amorphous Al₆₁Hf₃₄Si₅ oxide", "family": "amorphous high-κ oxides", "design": {"base": "Al", "second": "Si", "second_percent": 5, "third": "Hf", "third_percent": 34, "fourth": null, "fourth_percent": 0, "nitrogen": 0}, "nominal_atomic_percent": {"Al": 22.63, "Hf": 12.62, "O": 62.89, "Si": 1.86}, "method": "One cell of this glass, which learned potentials quenched from the melt and DFT then relaxed. One cell's values scatter about the glass's. Springs kept the hot anions from pairing. So fast a quench leaves more disorder than a real glass has, and the composition may really crystallise or unmix. VASP then calculated the cells in r²SCAN+rVV10 at one k-point, without spin. A cell counts as relaxed if no force is over 0.15 eV/Å. A learned potential proposes how the ions follow a strain or a field, and directions in which it slides are pinned. That can leave one cell's modulus a fifth too high. The moduli are Voigt's averages, an upper bound. Neighbours are counted within 1.32 times the cation's usual distance to its three nearest anions, and their means are over the cations. The mean bond length averages each kind of bond's median. The formation energy is from the elements' crystals and molecules, whose runs had their own cutoff and k-meshes, with no correction. The electrons' responses are plain r²SCAN's. The spectrum is of independent electrons on a finer mesh, with the empty bands raised by HSE06's shift. Tauc's line is fitted where α is 30,000 to 200,000 per cm, and no gap is given where it ends well below the cells' lowest transitions. The index is at 633 nm, from ε∞ in a finite field, with that spectrum's dispersion.", "check_against_measurements": {"summary": "Against measurements on dense films and bulk glasses of oxides and oxynitrides, this method's mean error, and its root-mean-square error in a change, were: density 1% low and 5% (45 cases); Young's modulus 18% low and 21% (29 cases); index 1% high and 3% (34 cases); dielectric constant κ 3% low and 37% (76 cases); Tauc gap 13% low and 23% (31 cases, and 1 with no value). Over amorphous materials of all sorts, they were 1% high and 2% for 50 bond lengths, and 1% high and 13% for 53 coordination numbers. No formation energy or thermal conductivity was compared.", "properties": {"density": {"bar": "met", "least_change_taken_as_resolved": "12%"}, "Young's modulus": {"bar": "missed, with an error in a change of 21% (23% among films), against a bar of 11% and 64% for predicting no change", "least_change_taken_as_resolved": "26%"}, "refractive index": {"bar": "missed, with an error in a change of 4.1% among films, against a bar of 3.5% and 19% for predicting no change", "least_change_taken_as_resolved": "7%"}, "dielectric constant κ": {"bar": "missed, with an error in a change of 37% (45% among films), against a bar of 15% and 90% for predicting no change", "least_change_taken_as_resolved": "57%"}, "Tauc gap": {"bar": "missed, with an error in a change of 23%, against a bar of 9% and 39% for predicting no change", "least_change_taken_as_resolved": "26%"}, "mean bond length": {"bar": "missed, with an error in a change of 2.7% among films, against a bar of 2% and 22% for predicting no change", "least_change_taken_as_resolved": "4%"}, "mean coordination number": {"bar": "missed, with an error in a change of 13% (15% among films), against a bar of 10% and 69% for predicting no change", "least_change_taken_as_resolved": "17%"}}}, "atoms_in_the_cell": {"Al": 24, "Hf": 13, "O": 64, "Si": 1}, "density_g_per_cm3": 5.564, "youngs_modulus_gpa": 140.735, "mean_coordination": 5.158, "mean_bond_length_angstrom": 1.927, "formation_energy_ev_per_atom": -3.396, "static_dielectric_constant": 11.097, "refractive_index": 1.813, "tauc_gap_ev": 6.001, "bulk_modulus_gpa": 122.537, "shear_modulus_gpa": 53.774, "electronic_dielectric_constant": 3.219, "hse06_gap_between_levels_at_gamma_ev": 5.64, "failures": [], "structure_from_the_learned_potential": {"cubic_cell_side_angstrom": 10.646, "positions_angstrom": {"Al": [[1.024, 4.722, 2.619], [3.456, 3.111, 4.554], [4.596, 8.194, 3.855], [6.933, 9.26, 2.727], [10.41, 8.673, 9.083], [7.799, 9.04, 6.984], [2.638, 4.904, 0.009], [2.016, 7.396, 0.691], [1.381, 5.056, 5.598], [7.068, 5.906, 7.743], [4.319, 2.707, 2.13], [6.885, 6.77, 1.693], [5.335, 0.083, 8.106], [2.164, 0.22, 8.28], [8.305, 1.773, 6.048], [0.824, 3.196, 8.883], [9.87, 8.712, 1.773], [8.18, 2.144, 9.005], [1.487, 7.519, 3.573], [5.172, 8.119, 6.569], [9.466, 4.139, 6.7], [9.739, 6.827, 6.628], [3.659, 1.989, 10.019], [0.668, 2.195, 5.915]], "Hf": [[5.035, 7.463, 9.982], [2.24, 7.266, 8.15], [7.589, 9.567, 10.213], [10.599, 0.759, 10.393], [5.7, 2.839, 7.197], [2.13, 10.03, 5.466], [3.346, 10.124, 1.833], [5.522, 0.404, 4.884], [5.872, 4.288, 0.048], [5.585, 5.093, 4.78], [0.709, 1.184, 2.756], [7.786, 1.857, 1.302], [9.489, 9.779, 4.737]], "O": [[8.785, 5.622, 7.589], [9.912, 1.705, 1.42], [2.354, 0.078, 3.506], [5.297, 6.031, 0.929], [2.282, 5.965, 6.739], [1.809, 3.348, 5.113], [5.962, 2.795, 1.522], [4.297, 1.738, 3.795], [1.899, 5.69, 1.375], [8.154, 2.979, 7.417], [7.634, 5.185, 1.507], [6.784, 7.492, 7.114], [6.179, 5.749, 9.227], [7.428, 5.127, 4.049], [6.03, 7.66, 2.964], [7.195, 10.508, 1.441], [0.561, 10.272, 8.843], [5.806, 9.45, 9.337], [1.586, 3.009, 2.562], [6.877, 7.845, 0.28], [3.924, 1.226, 1.037], [6.134, 9.752, 6.7], [1.113, 7.792, 9.894], [8.736, 0.094, 6.398], [0.311, 0.704, 4.824], [2.362, 9.253, 7.345], [6.712, 1.971, 5.412], [4.856, 3.105, 9.074], [0.197, 7.635, 7.668], [8.9, 8.166, 5.815], [1.811, 1.029, 6.715], [7.57, 3.166, 10.306], [8.63, 8.925, 8.551], [4.288, 7.697, 8.028], [1.4, 4.611, 9.542], [1.425, 0.171, 1.119], [4.905, 6.943, 5.176], [4.648, 1.114, 6.629], [6.652, 1.273, 8.336], [4.144, 9.307, 5.317], [10.305, 5.438, 5.717], [9.62, 2.753, 5.447], [8.342, 8.066, 2.332], [9.945, 4.894, 2.763], [9.991, 2.378, 9.284], [4.394, 3.717, 5.871], [3.799, 0.461, 8.991], [1.86, 1.852, 9.488], [8.473, 0.766, 10.114], [9.977, 10.119, 2.835], [0.746, 7.873, 1.992], [4.284, 4.187, 3.361], [1.592, 5.805, 3.977], [6.381, 4.753, 6.629], [3.741, 3.632, 0.538], [8.211, 2.92, 2.892], [7.417, 10.089, 4.227], [0.785, 8.635, 4.811], [3.236, 6.391, 9.9], [5.094, 9.897, 3.037], [3.492, 8.543, 0.558], [0.459, 3.483, 7.216], [3.047, 8.13, 3.116], [9.732, 9.291, 0.12]], "Si": [[8.384, 4.525, 2.841]]}}, "structure_relaxed_by_dft": {"cubic_cell_side_angstrom": 10.626, "positions_angstrom": {"Al": [[1.049, 4.705, 2.622], [3.438, 3.105, 4.53], [4.581, 8.172, 3.844], [6.916, 9.243, 2.724], [10.393, 8.652, 9.072], [7.78, 9.031, 6.968], [2.631, 4.892, 0.014], [2.015, 7.384, 0.708], [1.367, 5.034, 5.604], [7.046, 5.901, 7.727], [4.304, 2.702, 2.121], [6.888, 6.755, 1.703], [5.319, 0.086, 8.081], [2.158, 0.213, 8.262], [8.28, 1.773, 6.045], [0.817, 3.2, 8.859], [9.849, 8.699, 1.771], [8.161, 2.143, 8.978], [1.48, 7.498, 3.572], [5.152, 8.11, 6.554], [9.437, 4.145, 6.685], [9.718, 6.822, 6.611], [3.654, 1.985, 9.997], [0.659, 2.195, 5.906]], "Hf": [[5.028, 7.454, 9.967], [2.239, 7.24, 8.149], [7.574, 9.55, 10.192], [10.583, 0.762, 10.368], [5.678, 2.842, 7.177], [2.119, 10.013, 5.456], [3.335, 10.107, 1.827], [5.511, 0.402, 4.87], [5.873, 4.286, 0.064], [5.567, 5.085, 4.766], [0.71, 1.176, 2.754], [7.773, 1.853, 1.288], [9.464, 9.763, 4.725]], "O": [[8.766, 5.623, 7.577], [9.904, 1.714, 1.413], [2.351, 0.07, 3.504], [5.3, 6.026, 0.943], [2.283, 5.933, 6.738], [1.793, 3.337, 5.092], [5.954, 2.78, 1.523], [4.288, 1.734, 3.779], [1.912, 5.686, 1.387], [8.124, 2.997, 7.4], [7.632, 5.164, 1.507], [6.763, 7.488, 7.103], [6.164, 5.733, 9.21], [7.42, 5.11, 4.045], [6.019, 7.644, 2.966], [7.187, 10.482, 1.438], [0.562, 10.244, 8.825], [5.799, 9.432, 9.307], [1.629, 2.995, 2.544], [6.879, 7.829, 0.285], [3.925, 1.222, 1.026], [6.121, 9.743, 6.675], [1.119, 7.777, 9.885], [8.719, 0.094, 6.389], [0.305, 0.706, 4.813], [2.358, 9.233, 7.326], [6.691, 1.971, 5.403], [4.854, 3.083, 9.061], [0.2, 7.616, 7.658], [8.875, 8.152, 5.8], [1.793, 1.031, 6.707], [7.566, 3.162, 10.285], [8.621, 8.912, 8.531], [4.277, 7.692, 8.018], [1.363, 4.607, 9.562], [1.431, 0.167, 1.116], [4.887, 6.931, 5.171], [4.624, 1.11, 6.616], [6.652, 1.267, 8.3], [4.133, 9.287, 5.302], [10.274, 5.44, 5.691], [9.597, 2.749, 5.444], [8.33, 8.047, 2.347], [9.949, 4.861, 2.759], [9.969, 2.357, 9.223], [4.377, 3.707, 5.848], [3.79, 0.455, 8.978], [1.852, 1.854, 9.47], [8.454, 0.768, 10.094], [9.952, 10.11, 2.822], [0.738, 7.859, 1.994], [4.28, 4.183, 3.343], [1.598, 5.788, 3.983], [6.357, 4.754, 6.613], [3.741, 3.628, 0.532], [8.194, 2.894, 2.899], [7.4, 10.081, 4.221], [0.774, 8.615, 4.803], [3.244, 6.362, 9.876], [5.085, 9.879, 3.025], [3.496, 8.521, 0.558], [0.469, 3.515, 7.19], [3.032, 8.111, 3.098], [9.713, 9.275, 0.119]], "Si": [[8.383, 4.501, 2.843]]}}, "run_times": ["melt and quench on the learned potential PET-MAD-S 1.6 (with VASP's single points, to correct its pressure), 6 runs (97 to 102 atoms): 6,809 to 13,868 s each on 4 vCPUs (AMD EPYC).", "r²SCAN+rVV10 relaxation in VASP, 6 runs (97 to 102 atoms): 193 to 931 s each on 16 vCPUs (AMD EPYC, Intel Xeon).", "r²SCAN response to a field in VASP, 4 runs (97 to 102 atoms): 1,054 to 1,412 s each on 16 vCPUs (AMD EPYC, Intel Xeon).", "r²SCAN+rVV10 force constants in VASP, 4 runs (97 to 102 atoms): 514 to 905 s each on 16 vCPUs (AMD EPYC).", "r²SCAN+rVV10 elastic constants in VASP, 5 runs (97 to 102 atoms): 698 to 3,929 s each on 16 vCPUs (AMD EPYC, Intel Xeon).", "HSE06 levels in VASP, 4 runs (97 to 102 atoms): 99 to 198 s each on 16 vCPUs (AMD EPYC, Intel Xeon).", "r²SCAN optical spectrum in VASP, 4 runs (97 to 102 atoms): 380 to 571 s each on 16 vCPUs (AMD EPYC, Intel Xeon).", "r²SCAN+rVV10 elastic constants in VASP, with no result: 975 s on 16 vCPUs (AMD EPYC)."]}